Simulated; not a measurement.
{"formula": "Ba2YO3F", "space_group": "P4/nmm", "property": "infrared spectrum", "method": {"name": "r²SCAN, from the harmonic vibrations at Γ and the Born charges", "program": "dft", "known_error": "In our tests of r²SCAN on 200 measured infrared and Raman lines of 41 crystals, half of the frequencies were within 1.6% and nine in ten within 7%, soft ones worst, but no intensity was compared with a measurement."}, "notes": ["By symmetry, the optical modes are 6A1g + B1g + 7Eg, seen in Raman spectra alone; 5A2u + 6Eu, seen in infrared spectra alone; and B2u, seen in neither.", "Only a few kinds of bond are examined in naming a mode's motion, so it may also stretch others.", "The lines are at their harmonic, transverse frequencies. Stability away from Γ wasn't calculated. Intensities are areas, averaged over directions and for a mole of the formula as it's written. A relative one has the largest as 100, and is null where symmetry forbids the line. Brackets give the direction of the field that is absorbed. Only the main shares of the kinetic energy are given.", "The remaining notes are on the crystal's structure and ground state.", "The gap in r²SCAN is typically 20 to 30% too narrow, by our tests."], "caution": "Some of these results are doubtful; see the notes after them.", "values": {"infrared_active_lines": 11, "strongest_line_cm-1": 244, "its_intensity_km_per_mol": 1275, "total_intensity_km_per_mol": 4507, "highest_polar_longitudinal_frequency_cm-1": 617, "lines": [{"frequency_cm-1": 12, "symmetry": "Eu (⊥ c)", "relative_intensity": 32, "raman_active": false, "kinetic_energy": "Ba 58%, O 37%"}, {"frequency_cm-1": 26, "symmetry": "Eg", "relative_intensity": null, "raman_active": true, "kinetic_energy": "Ba 82%, O 18%"}, {"frequency_cm-1": 42, "symmetry": "Eg", "relative_intensity": null, "raman_active": true, "kinetic_energy": "Ba 67%, Y 20%"}, {"frequency_cm-1": 69, "symmetry": "Eu (⊥ c)", "relative_intensity": 23, "raman_active": false, "kinetic_energy": "F 46%, Ba 43%"}, {"frequency_cm-1": 85, "symmetry": "Eg", "relative_intensity": null, "raman_active": true, "kinetic_energy": "F 58%, Ba 15%"}, {"frequency_cm-1": 105, "symmetry": "Eu (⊥ c)", "relative_intensity": 1, "raman_active": false, "kinetic_energy": "F 42%, O 40%, Ba 18%"}, {"frequency_cm-1": 108, "symmetry": "A2u (∥ c)", "relative_intensity": 6, "raman_active": false, "kinetic_energy": "Ba 84%"}, {"frequency_cm-1": 110, "symmetry": "A1g", "relative_intensity": null, "raman_active": true, "kinetic_energy": "Ba 56%, Y 28%"}, {"frequency_cm-1": 135, "symmetry": "A1g", "relative_intensity": null, "raman_active": true, "kinetic_energy": "Ba 83%, Y 16%"}, {"frequency_cm-1": 142, "symmetry": "Eg", "relative_intensity": null, "raman_active": true, "kinetic_energy": "O 38%, F 35%, Ba 20%"}, {"frequency_cm-1": 160, "symmetry": "A2u (∥ c)", "relative_intensity": 13, "raman_active": false, "kinetic_energy": "Y 45%, Ba 37%, O 17%"}, {"frequency_cm-1": 163, "symmetry": "Eu (⊥ c)", "relative_intensity": 0, "raman_active": false, "kinetic_energy": "Y 44%, O 34%, Ba 17%"}, {"frequency_cm-1": 170, "symmetry": "A1g", "relative_intensity": null, "raman_active": true, "kinetic_energy": "Ba 56%, Y 39%"}, {"frequency_cm-1": 180, "symmetry": "Eg", "relative_intensity": null, "raman_active": true, "kinetic_energy": "O 49%, Y 29%, Ba 16%"}, {"frequency_cm-1": 207, "symmetry": "B1g", "relative_intensity": null, "raman_active": true, "kinetic_energy": "O 100%"}, {"frequency_cm-1": 208, "symmetry": "B2u", "relative_intensity": null, "raman_active": false, "kinetic_energy": "O 100%"}, {"frequency_cm-1": 243, "symmetry": "Eg", "relative_intensity": null, "raman_active": true, "kinetic_energy": "O 76%, Y 23%"}, {"frequency_cm-1": 244, "symmetry": "Eu (⊥ c)", "relative_intensity": 100, "raman_active": false, "kinetic_energy": "O 76%, Y 24%"}, {"frequency_cm-1": 251, "symmetry": "A2u (∥ c)", "relative_intensity": 56, "raman_active": false, "kinetic_energy": "F 56%, Y 22%"}, {"frequency_cm-1": 265, "symmetry": "A1g", "relative_intensity": null, "raman_active": true, "kinetic_energy": "F 98%"}, {"frequency_cm-1": 360, "symmetry": "A2u (∥ c)", "relative_intensity": 7, "raman_active": false, "kinetic_energy": "O 65%, F 24%"}, {"frequency_cm-1": 392, "symmetry": "A1g", "relative_intensity": null, "raman_active": true, "kinetic_energy": "O 89%"}, {"frequency_cm-1": 502, "symmetry": "Eg", "relative_intensity": null, "raman_active": true, "kinetic_energy": "O 92%", "motion": "stretches Y–O"}, {"frequency_cm-1": 502, "symmetry": "Eu (⊥ c)", "relative_intensity": 90, "raman_active": false, "kinetic_energy": "O 92%", "motion": "stretches Y–O"}, {"frequency_cm-1": 531, "symmetry": "A1g", "relative_intensity": null, "raman_active": true, "kinetic_energy": "O 89%", "motion": "stretches Y–O"}, {"frequency_cm-1": 565, "symmetry": "A2u (∥ c)", "relative_intensity": 27, "raman_active": false, "kinetic_energy": "O 91%", "motion": "stretches Y–O"}]}, "structure": {"origin_choice": 2, "cell": {"a": 4.367, "c": 13.661}, "sites": [["Ba", "2c", 0.25, 0.25, 0.1017], ["Ba", "2c", 0.25, 0.25, 0.38], ["Y", "2c", 0.25, 0.25, 0.7595], ["O", "2c", 0.25, 0.25, 0.919], ["O", "4f", 0.75, 0.25, 0.2642], ["F", "2c", 0.25, 0.25, 0.5746]], "relaxed_in": "r²SCAN", "starting_structure": "a calculated one, made by putting other elements into a structure from the Materials Project or the Crystallography Open Database and relaxing it with the learned potential PET-OMat"}, "ground_state": {"method": "r²SCAN", "program": "dft", "energy_above_hull_meV_per_atom": 7, "magnetic_order": "none"}, "notes_on_the_results": {"notes": ["The second strongest line, at 502 cm⁻¹, is 90% as strong as the strongest, so a small error could make them change places.", "The Born charges, as means over directions and each element's atoms, are 2.58 for Ba, 3.59 for Y, −2.42 for O and −1.50 for F. A line's dipole needn't follow from the mean Born charges, since their principal values run from −3.32 to −1.74 for O and from −2.20 to −1.14 for F.", "The polar mode at 12 cm⁻¹ is so soft that a small error in the forces would move it far.", "The lowest vibration at Γ, at 12 cm⁻¹, is too near zero to tell whether the crystal would distort."]}, "run_times": {"this_property": ["r²SCAN DFPT Γ-point phonons, permittivity and Born charges with their ground state (14 atoms, 32 k-points, further k-points of its own for the field's response): 23 s on 16 vCPUs (AMD EPYC)."]}}